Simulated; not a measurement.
{"formula": "Mn2TeI8", "space_group": "C2/m", "property": "relaxed structure and formation energy", "method": {"name": "r²SCAN+U+rVV10 (U = 1.7 eV on Mn)", "program": "our DFT code", "known_error": "On oxides and halides with a U in our tests, it missed measured formation enthalpies by 0.03 eV per atom and volumes by 2% on average. Its competing phases and elements may have used any of our builds. Put on one zero, their energies agreed within 0.13 meV per atom in nine of ten, but about one magnetic run in fifty ended in another state."}, "notes": ["A learned potential took the relaxation's first steps, and DFT finished it. No distortion of lower symmetry was looked for, except any that an order of spins or orbitals brings, so the crystal may be unstable against one.", "The values with spin–orbit coupling rest on a further run, with no atom moved and the spins started along c. All the others leave it out. In our tests on six compounds, our DFT code and VASP differed by 0.01 eV per atom on average in the coupling's effect on the formation energy.", "The hull is built from a list of measured and predicted phases of these elements, in the same method. Most of those were relaxed by a learned potential and then loosely by DFT, which in a few left the potential's cell as it was.", "The energies of the metals with a U, and of O₂, F₂ and Cl₂, each have a shift that is fitted to measured formation enthalpies.", "A label such as I1 counts that element's sites, in the structure's order.", "Our list of phases has no other structure of this formula, so none was compared.", "Its gap is called direct or indirect in the zone of the magnetic cell, which is twice as large as the crystal's primitive cell and folds its bands.", "In our tests on five chlorides and bromides, the gap in r²SCAN with a U was up to 1.5 eV too narrow.", "With spin–orbit coupling a gap in r²SCAN+U+rVV10 is usually too narrow, so it needn't be nearer the real one than the gap without.", "r²SCAN+U+rVV10 can choose the wrong magnetic order, or give one to a crystal that really has none."], "caution": "Some of these results are doubtful; see the notes after them.", "values": {"formation_energy_eV_per_atom": -0.438, "energy_above_hull_meV_per_atom": 83, "band_gap_eV": 1.42, "gap_is_direct": false, "least_direct_gap_eV": 1.45, "density_g_per_cm3": 4.67, "volume_Å3_per_atom": 40.48, "magnetic_order": "antiferromagnetic", "kind_of_order_is_decided_in_this_method": true, "net_moment_μB_per_formula_unit": 0.0, "formation_energy_with_spin_orbit_eV_per_atom": -0.425, "band_gap_with_spin_orbit_eV": 1.16, "dimensions_of_bonding": 1, "is_polar": false, "nearest_neighbours_Å": {"Mn–I": 2.63, "Te–I": 2.98}, "neighbours": {"Mn": "4 I (1 at 2.63, 1 at 2.74 and 2 at 2.77 Å) [MnI₄ tetrahedron, angles 97 to 117°]", "Te": "6 I (4 at 2.98 and 2 at 2.99 Å) [TeI₆ octahedron]", "I1": "1 Mn at 2.74 Å and 1 Te at 2.99 Å (Mn–I–Te 115°)", "I2": "1 Mn at 2.63 Å", "I3": "1 Mn at 2.77 Å and 1 Te at 2.98 Å (Mn–I–Te 86°)"}, "lowest_mixture_of_other_formulas": [{"formula": "MnI2", "space_group": "P-3m1", "share_of_atoms": 0.545, "formation_energy_eV_per_atom": -0.848, "structure_is_from": "the Materials Project"}, {"formula": "TeI4", "space_group": "Pnma", "share_of_atoms": 0.455, "formation_energy_eV_per_atom": -0.13, "structure_is_from": "the Materials Project"}], "energy_above_that_mixture_meV_per_atom": 83}, "structure": {"cell": {"a": 15.029, "b": 8.338, "c": 7.108, "beta": 90.79}, "sites": [["Mn", "4i", 0.1673, 0, 0.4262], ["Te", "2a", 0, 0, 0], ["I", "4i", 0.1765, 0, 0.8113], ["I", "4i", 0.3362, 0, 0.3344], ["I", "8j", 0.0741, 0.2498, 0.2581]], "relaxed_in": "r²SCAN+U+rVV10 (U = 1.7 eV on Mn)", "before_relaxation": {"source": "a calculated one from the Alexandria database", "space_group": "C2/m", "cell": {"a": 15.776, "b": 9.247, "c": 7.275, "beta": 93.81}, "sites": [["Mn", "4i", 0.1638, 0, 0.4325], ["Te", "2a", 0, 0, 0], ["I", "4i", 0.1641, 0, 0.8063], ["I", "4i", 0.3268, 0, 0.396], ["I", "8j", 0.0779, 0.2252, 0.259]]}}, "notes_on_the_results": {"notes": ["The crystal's relaxation moved far from the starting structure.", "Through its 4 I, Mn shares an edge with 1 Te, and a corner with 1 Te. Through its 6 I, Te shares edges with 2 Mn, and corners with 2 Mn.", "The strongest bonds, judged by their lengths, form chains, and the shortest contact between those is I–I at 3.80 Å.", "The formation energy is relative to Mn's fitted energy, trigonal Te and solid I₂.", "Occupations of the d shells' natural orbitals, out of 1 for each spin, with U = 1.7 eV on Mn: Mn, majority 1.00 × 4, 0.99 and minority 0.09, 0.08, 0.06, 0.03 × 2.", "Its band edges weren't searched for again with spin–orbit coupling, so its gap with that may be too wide."]}, "run_times": {"relaxation_and_ground_state": ["The learned potential PET-OMat, first guess at the structure, which DFT may not use (11 atoms): 7 s on 4 vCPUs (Intel Xeon).", "Our DFT code, r²SCAN+U+rVV10 single point, 5 runs (11 atoms, spin-polarised): from 10 s (24 k-points, light settings) to 47 s (24 k-points) on 4 vCPUs, summing to 1.8 min.", "Our DFT code, r²SCAN+U+rVV10 single point, 18 runs (spin-polarised, light settings): from 5 s (22 atoms, 9 k-points) to 27 s (22 atoms, 24 k-points) on 16 vCPUs, summing to 4.4 min.", "Our DFT code, r²SCAN+U+rVV10 relaxation, 4 runs (spin-polarised): from 19 s (11 atoms, 24 k-points, 9 steps) to 65 s (11 atoms, 90 k-points, 2 steps) on 16 vCPUs, summing to 2.7 min.", "Our DFT code, r²SCAN+U+rVV10 single point with band energies, 4 runs (22 atoms, spin-polarised): from 42 s (12 k-points, bands at 13 k-points) to 2.0 min (45 k-points, bands at 43 k-points) on 16 vCPUs (Intel Xeon), summing to 5.7 min.", "Our DFT code, r²SCAN+U+rVV10+SOC single point with band energies (22 atoms, 12 k-points, bands at 13 k-points): 2.2 min on 16 vCPUs (Intel Xeon).", "Together these used 4.1 vCPU-hours."]}}